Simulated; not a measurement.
{"formula": "MgFe2O4", "space_group": "Imma", "property": "each d shell's own U and V, and the gap and moments with them", "method": {"name": "linear response for U and V in r²SCAN, starting from the crystal as relaxed in r²SCAN+U (U = 2.5 eV on Fe)", "program": "dft", "settings": {"element": "Fe"}, "run_in": "r²SCAN+U+V", "as_run": ["The DFT code calculated U and V by linear response in r²SCAN, from small finite shifts of the levels, in the ground state's magnetic order and with no atom moved, and repeated that until they were self-consistent."], "by_quantity": ["band gap, spin moment of Fe: r²SCAN with its own U and V"], "in_general": "U, the repulsion within a d shell, and V, that with the ligands' p shells, come from their occupations' response to shifted levels, self-consistently in r²SCAN, on the ground state's structure and magnetic order. A U belongs to its functional and orbitals, here the 2+ ions'. Gaps missed measured ones by 0.4 eV on average in chlorides, bromides and chalcogenides, and 1 in oxides. MnF₂'s is over 3 eV too narrow. The DFT code calculates the states, their responses and each U and V. Our own scripts take means, gaps and orbitals' shares from its outputs, and the middle of any V that it gives only as a range.", "caveats": ["U and V are calculated, but the orbitals on which they act were chosen here partly for giving gaps nearer to some measured ones, perhaps including this crystal's.", "The real crystal is a cubic spinel that is mostly inverse, with Mg and Fe mixed on the octahedral sites. This is an ordered model of the wholly inverse one, in Imma, whose a and b axes lie at 45° to the cube's."]}, "notes": ["The DFT code calculated U and V by linear response in r²SCAN, from small finite shifts of the levels, in the ground state's magnetic order and with no atom moved, and repeated that until they were self-consistent."], "values": {"mean_U_by_linear_response_in_r²SCAN_in_eV": 5.35, "mean_V_to_the_ligands_by_linear_response_in_r²SCAN_in_eV": 1.12, "band_gap_by_r²SCAN+U+V_in_eV": 3.13, "band_gap_by_r²SCAN+U_with_its_own_U_and_no_V_in_eV": 2.91, "largest_moment_of_an_atom_by_r²SCAN+U+V_in_μB": 4.0}, "structure": {"cell": {"a": 5.928, "b": 5.93, "c": 8.367}, "sites": [["Mg", "4a", 0, 0, 0], ["Fe", "4c", 0.25, 0.25, 0.25], ["Fe", "4e", 0, 0.25, 0.6194], ["O", "8h", 0, 0.0133, 0.2483], ["O", "8i", 0.2406, 0.25, 0.0117]], "relaxed_in": "r²SCAN+U (U = 2.5 eV on Fe)", "starting_structure": "a guess, made by putting its elements into the structure of NiFe2O4 from the Materials Project"}, "notes_on_the_results": {"notes": ["U: Fe1 5.25 and Fe2 5.44 eV. V: Fe–O 1.41 eV at 1.89 Å and 0.94 eV at 2.04 Å, with 1.03 to 1.29 eV at lengths between.", "Raising the d levels of one Fe atom drives electrons out of its shell at 0.172 per eV with the potential held, and at 0.0930 once the other electrons have responded, on average over the Fe atoms. U is roughly the difference of those two rates' reciprocals.", "Occupations of the natural d orbitals, out of 1: Fe1, 5.70 electrons, majority 1.00 × 5 and minority 0.26, 0.25, 0.08 × 2, 0.06; Fe2, 5.75 electrons, majority 1.00 × 5 and minority 0.19 × 3, 0.10 × 2.", "Band gap: U and V give 3.13 eV, the same U alone gives 2.91 eV, and plain r²SCAN gives 0.81 eV.", "Moments within atomic spheres, with U and V, with the same U alone and with neither, in turn: Fe1 4.00, 4.06 and 3.81; Fe2 3.82, 3.91 and 3.64 μB.", "Within 0.3 eV of the k-mesh's band edges, the valence band is 86% O p and 13% Fe d, and the conduction band 93% Fe d and 3% O p. Here d is counted on the 2+ ions' orbitals. So large a U sinks the filled d levels too far: the top came out mostly O p even in oxides whose real top is a 3d shell's, such as LiCoO₂, so this can't show whether the real top is d or p."]}, "run_times": {"this_calculation": ["r²SCAN+U+V self-consistent Hubbard parameters by finite-difference linear response in the cell and a supercell, with ground states and bands (112 atoms, 1 k-point, spin-polarised): 11 min on 60 vCPUs (AMD EPYC)."]}}